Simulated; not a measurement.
{"formula": "LaP3O9·3H2O", "space_group": "P-6", "property": "orbital make-up of the electronic states", "method": {"name": "r²SCAN, with Löwdin's projections of the states", "program": "our DFT code", "known_error": "In our tests on 61 crystals, our DFT code and VASP agreed within 0.05 eV on a centre and 1 point on a share nine times in ten, but another choice of orbitals often changes a share by 10 to 60% of itself, and typically moves a centre by 0.1 eV, or by 0.3 for an early metal's d and 0.7 for a metal's p."}, "notes": ["Our DFT code projects the states on free atoms' orbitals, made orthogonal by Löwdin's method, and our own script averages over energy, so counts and shares are approximate.", "A shell's centre is the mean energy of the middle 80% of its filled states, over all its element's atoms, and its marks are the means around their 10% and 90% points. Its count includes its share of the bonds, so a formally empty shell has one too.", "Energies are from the valence-band top, and states are counted down to −12 eV. A shell may have gaps between its marks, so its centre is a mean and needn't be a level. Weight in a distant band can pull a mark far out, and the centre too.", "The shares of the highest filled and the lowest empty state are means over any states that are degenerate with them. Those within 0.3 eV can differ, since a flatter band nearby can outweigh that state.", "The rest of the states lies in shells that aren't named, such as most elements' outer s, or in no orbital, as between the atoms. Most metals' empty p shells aren't projected on, so their neighbours' counts and shares take in part of that weight.", "The d shell of La is wide enough to take in part of the neighbours' states, so its weight in the filled states can be too high.", "The f shell of La is empty in the free atom, so its count is mixed in from other states, and its weight in the filled states depends much on the projection.", "r²SCAN puts the empty f levels of La too low, so their share of the lowest empty states can be too high.", "The remaining notes are on the crystal's structure and ground state.", "The gap in r²SCAN is typically 20 to 30% too narrow, by our tests."], "caution": "Some of these results are doubtful; see the notes after them.", "values": {"filled_shells": {"La 5d": {"electrons_per_atom": 1.0, "centre_eV": -3.51, "lower_mark_eV": -5.6, "upper_mark_eV": -1.1}, "La 4f": {"electrons_per_atom": 0.2, "centre_eV": -2.37, "lower_mark_eV": -5.0, "upper_mark_eV": -0.5}, "H 1s": {"electrons_per_atom": 0.3, "centre_eV": -6.13, "lower_mark_eV": -6.7, "upper_mark_eV": -3.5}, "P 3p": {"electrons_per_atom": 1.1, "centre_eV": -5.6, "lower_mark_eV": -10.1, "upper_mark_eV": -1.9}, "O 2p": {"electrons_per_atom": 5.0, "centre_eV": -2.84, "lower_mark_eV": -7.0, "upper_mark_eV": -0.4}}, "shares_within_0.3_eV_of_the_valence_band_top_percent": {"O 2p": 98, "the rest": 1}, "shares_within_0.3_eV_of_the_conduction_band_bottom_percent": {"La 4f": 97, "La 5d": 1, "O 2p": 1, "the rest": 1}, "shares_of_the_highest_filled_state_percent": {"O 2p": 98, "the rest": 1}, "shares_of_the_lowest_empty_state_percent": {"La 4f": 99}}, "structure": {"cell": {"a": 6.699, "c": 6.183}, "sites": [["La", "1a", 0, 0, 0], ["H", "6l", 0.0411, 0.497, 0.1233], ["P", "3k", 0.3877, 0.2807, 0.5], ["O", "3j", 0.0335, 0.4043, 0], ["O", "3k", 0.476, 0.0988, 0.5], ["O", "6l", 0.2687, 0.2636, 0.2921]], "relaxed_in": "r²SCAN", "starting_structure": "a measured one from the Crystallography Open Database"}, "ground_state": {"method": "r²SCAN", "program": "our DFT code", "energy_above_hull_meV_per_atom": 32, "magnetic_order": "none"}, "notes_on_the_results": {"notes": ["What a shell has below the lowest energy that is counted, as in the 2s bands of N, O and F, is left out, so its count can be short. That limit may run through a band here, so the marks and centres of P 3p may depend on it."]}, "run_times": {"this_property": ["Our DFT code, r²SCAN single point with density of states (22 atoms, 100 k-points, 900-point k-mesh for the density of states): 24 s on 16 vCPUs (AMD EPYC)."]}}